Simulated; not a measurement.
{"material": "amorphous Al₅₇Si₂₀B₁₆Sr₇ oxide", "nominal_atomic_percent": {"Al": 22.22, "B": 6.24, "O": 61.01, "Si": 7.8, "Sr": 2.73}, "how_its_cells_were_made": "The learned potential PET-MAD-S 1.6 cooled 6 melts of about 100 atoms (starting temperature 3700 to 4500 K) at 100 to 120 K/ps, with its pressure corrected to DFT's, to 45% of their starting temperature, and then to 300 K in a few ps. VASP, in r²SCAN+rVV10 without spin, then relaxed each glass's atoms and volume at 0 K. Springs kept the hot anions from pairing. So fast a quench leaves more disorder than a real glass has, and the composition may really crystallise or unmix.", "cell": "Number 3 of 6. One cell's values scatter about the glass's.", "atoms_in_the_cell": {"Al": 23, "B": 7, "O": 63, "Si": 8, "Sr": 2}, "structure": {"method": "A learned potential's quench, last relaxed in r²SCAN+rVV10 by our DFT code.", "cubic_cell_side_angstrom": 10.632, "positions_angstrom": {"Al": [[7.29, 1.62, 7.73], [1.67, 0.36, 9.48], [3.81, 6.62, 0.96], [8.75, 3.62, 9.4], [4.34, 0.88, 8.14], [10.02, 6.33, 8.63], [4.89, 3.54, 7.22], [7.58, 4.86, 6.87], [3.53, 5.07, 9.5], [7.31, 5.28, 3.28], [9.23, 7.65, 6.34], [7.19, 0.29, 4.83], [6.3, 7.81, 4.91], [4.64, 6.4, 6.54], [7.73, 7.58, 1.84], [4.25, 10.02, 5.31], [1.9, 3.01, 8.02], [1.84, 4.98, 2.71], [6.41, 9.24, 7.2], [3.09, 2.78, 5.12], [4.42, 5.02, 3.71], [0.96, 5.15, 10.57], [9.45, 4.65, 4.54]], "B": [[8.07, 1.39, 10.53], [5.93, 2.98, 4.25], [4.35, 2.54, 10.09], [0.47, 8.88, 8.25], [0.46, 6.33, 4.49], [2.39, 7.77, 4.95], [6.86, 8.21, 9.92]], "O": [[10.21, 8.83, 5.46], [5.31, 7.98, 6.48], [4.78, 1.29, 9.81], [0.77, 10.58, 3.84], [1.24, 8.67, 1.31], [9.1, 2.33, 10.53], [0.88, 5.91, 7.69], [3.03, 10.28, 2.33], [9.99, 8.09, 7.94], [3.49, 5.84, 2.45], [2.61, 1.33, 8.27], [2.78, 6.89, 5.99], [6.7, 1.88, 4.14], [5.06, 6.26, 4.77], [0.37, 10.06, 8.85], [8.71, 6.06, 7.44], [3.05, 8.9, 4.75], [1.95, 1.88, 2.58], [4.98, 5.72, 10.57], [4.49, 3.57, 9.15], [4.65, 10.25, 7.02], [4.0, 8.3, 1.17], [3.0, 4.01, 3.86], [0.65, 5.05, 4.06], [2.86, 10.01, 10.31], [2.01, 4.09, 9.39], [7.61, 8.27, 6.08], [1.29, 1.56, 0.05], [0.26, 2.82, 7.52], [8.03, 3.28, 7.69], [3.43, 0.88, 4.58], [3.17, 3.51, 6.82], [9.4, 7.89, 1.76], [8.82, 4.5, 2.91], [1.76, 8.37, 7.94], [5.58, 1.99, 7.46], [0.75, 6.09, 1.69], [10.01, 4.8, 9.65], [8.75, 0.03, 4.06], [5.92, 4.05, 3.28], [7.27, 0.22, 6.61], [1.46, 2.25, 5.26], [7.07, 5.92, 1.46], [6.9, 8.57, 0.63], [7.2, 4.27, 9.98], [5.78, 5.07, 7.14], [7.7, 4.95, 5.12], [7.18, 7.19, 3.49], [4.97, 3.19, 5.22], [3.69, 2.75, 0.66], [1.41, 3.9, 1.31], [7.61, 0.95, 1.09], [1.36, 7.32, 4.19], [2.55, 6.13, 10.52], [7.55, 1.03, 9.31], [0.07, 7.05, 10.16], [9.62, 3.03, 5.13], [6.48, 9.06, 8.95], [9.9, 6.39, 5.15], [5.86, 9.68, 4.51], [7.16, 6.88, 9.65], [3.57, 6.19, 8.06], [10.21, 0.7, 6.12]], "Si": [[2.22, 0.53, 3.44], [0.06, 2.24, 6.03], [6.64, 5.61, 10.55], [0.15, 7.48, 1.09], [10.14, 10.28, 4.87], [2.13, 6.85, 7.53], [2.11, 2.45, 1.07], [2.7, 9.27, 1.08]], "Sr": [[5.53, 10.51, 0.97], [9.22, 2.11, 2.45]]}}, "density": {"method": "The volume that VASP's r²SCAN+rVV10 gave after the learned potential's quench.", "known_error": "It was 4% from the measured density (root mean square) in 45 oxide glasses and dense films.", "g_per_cm3": 2.91}, "thermal_conductivity": {"method": "Calculated by the harmonic theory of Allen and Feldman, in r²SCAN+rVV10 without spin, by our plane-wave PAW DFT code. That relaxed the cell's atoms again at its volume, to 0.003 eV/Å, and found its force constants by perturbation theory, at 500 eV and Γ. They were interpolated to 4×4×4 wavevectors, with the long-ranged forces of the Born charges. A mode's diffusivity sums its couplings to the others by the heat flux, and we gave that sum's delta function a Gaussian's standard deviation of 1.5 meV, which is four spacings of the lower half of the modes. The modes have Bose–Einstein statistics, and the structure is frozen at every temperature. Anharmonicity, the long free paths of sound waves, any electrons' heat and a film's interfaces are left out.", "known_error": "It usually reads low, and it failed its check on films. For about 55 bulk oxide glasses at room temperature, it gave a median 0.8 of the measured value, and 0.65 to 1.1 for eight in ten. About a quarter of those were measured as diffusivities, which we multiplied by our own heat capacities. For 19 oxide and nitride films the median was 0.8 too, but that range was 0.5 to 1.6, and it predicted the changes between one laboratory's films no better than assuming none. In–Zn and In–Ga–Zn oxides read 0.45 to 0.75, and no oxide of Hf or Zr could be checked. Other temperatures are nearly unchecked, and the cold values can be much lower still, as Si₃N₄'s was at 100 K.", "at_300_k_w_per_m_k": 1.06, "along_x_y_and_z_at_300_k_w_per_m_k": [1.0, 1.11, 1.07], "by_temperature_w_per_m_k": {"100 K": 0.451, "150 K": 0.678, "200 K": 0.847, "250 K": 0.97, "300 K": 1.06, "400 K": 1.18, "500 K": 1.25, "600 K": 1.29}}, "dielectric_response": {"method": "Perturbation theory in r²SCAN+rVV10 by our DFT code, on a shifted 2×2×2 mesh, with the ions' part from the harmonic modes at Γ. One soft mode can dominate that part in a cell.", "known_error": "These weren't themselves checked against measurements. In 356 oxide cells both constants were a median 2% above those of a method in VASP, whose static constant erred by about 25% against measured oxides. That one was 1.6 to 1.8 times too high for five of nine films with much La or Zr, and only 0.4 to 0.6 of the four highest measured constants, those of Nb₂O₅, SrTa₂O₆, LaLuO₃ and a bismuth borate.", "electronic_dielectric_constant": 2.6, "static_dielectric_constant": 7.05, "mean_born_charges_e": {"Al": 2.75, "B": 2.14, "O": -1.73, "Si": 3.2, "Sr": 2.49}}, "run_times": ["r²SCAN+rVV10 relaxation, perturbation theory with a field and Allen–Feldman sums in our DFT code (103 atoms): 433 s on 16 vCPUs (AMD EPYC)."]}